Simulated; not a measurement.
{"series": "dissociative adsorption, as the site's atoms change (reaction: SnH₄(g) → SnH₃* + H*; crystal: Ge; face: (001)-2×1; cover of the other sites: none; site: neighbouring atoms of two dimers in one row)", "what_changes": "the site's atoms", "about": "These values are gathered from the members' own records, and the series may have further members that aren't given here. A pair of members is compared in the methods that have both. The methods disagree on it if two put it in opposite orders, each by more than any stated margin, and it's otherwise too close to tell if one is within that margin. Signs are counted likewise. A percentage is null where the mean size is within the margin. Agreement between methods doesn't show that they're right.", "quantities": [{"quantity": "the adsorption energy, in eV", "methods_and_checks": ["Plane-wave PAW DFT on slabs in the DFT code, with no zero-point terms. A learned potential proposed the structures, r²SCAN+rVV10 converged them, and any other method is a single point on those. This sort of step missed our check against measurements. Against 3 measured activation energies of hydrides' and HCl's sticking on Si(001) and Ge(001), with zero-point terms added and the lowest of our mechanisms for each, r²SCAN+rVV10 was off by 0.33 eV on average (98% of their mean size), and too low in each. On the same structures the error was 0.26 eV (77%) in HSE06-D3(BJ), 0.21 eV (62%) in rev-vdW-DF2, 0.19 eV (57%) in RPBE. An apparent activation energy of sticking is only a rough measure of the saddle's energy from the gas. RPBE has no dispersion term, so can put a state that dispersion binds, as it does a large adsorbed molecule, far too high. The methods' agreement is therefore also counted without it."], "members": [{"member": "at neighbouring atoms of two dimers in one row (bare Ge and bare Ge)", "note": "Its own record lists a doubt.", "r²SCAN+rVV10": -0.54, "HSE06-D3(BJ)": -0.62, "rev-vdW-DF2": -0.41, "RPBE": -0.03}, {"member": "at neighbouring atoms of two dimers in one row (bare Ge and bare Sn)", "note": "Its own record lists a doubt. Its reaction energy is for the product in which SnH₃ goes to the Sn atom and H to the Ge atom, and its other values are for a path on which SnH₃ goes to the Ge atom and H to the Sn atom.", "r²SCAN+rVV10": -0.52, "HSE06-D3(BJ)": -0.61, "rev-vdW-DF2": -0.4, "RPBE": -0.01}], "agreement": {"margin": 0.03, "all methods but RPBE": {"on_each_member's_sign": {"agree": 2, "disagree": 0}, "on_each_pair's_order": {"agree": 0, "disagree": 0, "too_close_to_tell": 1}}, "all methods": {"on_each_member's_sign": {"agree": 0, "disagree": 0, "too_close_to_tell": 2}, "on_each_pair's_order": {"agree": 0, "disagree": 0, "too_close_to_tell": 1}}, "HSE06-D3(BJ) against r²SCAN+rVV10": {"on_each_member's_sign": {"agree": 2, "disagree": 0}, "on_each_pair's_order": {"agree": 0, "disagree": 0, "too_close_to_tell": 1}, "mean_difference": -0.085, "mean_absolute_difference_as_percent_of_the_mean_size": 16.0, "mean_absolute_difference_in_changes_between_members_as_percent_of_their_mean_size": null}, "rev-vdW-DF2 against r²SCAN+rVV10": {"on_each_member's_sign": {"agree": 2, "disagree": 0}, "on_each_pair's_order": {"agree": 0, "disagree": 0, "too_close_to_tell": 1}, "mean_difference": 0.125, "mean_absolute_difference_as_percent_of_the_mean_size": 23.6, "mean_absolute_difference_in_changes_between_members_as_percent_of_their_mean_size": null}, "RPBE against r²SCAN+rVV10": {"on_each_member's_sign": {"agree": 0, "disagree": 0, "too_close_to_tell": 2}, "on_each_pair's_order": {"agree": 0, "disagree": 0, "too_close_to_tell": 1}, "mean_difference": 0.51, "mean_absolute_difference_as_percent_of_the_mean_size": 96.2, "mean_absolute_difference_in_changes_between_members_as_percent_of_their_mean_size": null}}}, {"quantity": "the reaction energy, in eV", "methods_and_checks": ["Plane-wave PAW DFT on slabs in the DFT code, with no zero-point terms. A learned potential proposed the structures, r²SCAN+rVV10 converged them, and any other method is a single point on those. This sort of step missed our check against measurements. Against 3 measured activation energies of hydrides' and HCl's sticking on Si(001) and Ge(001), with zero-point terms added and the lowest of our mechanisms for each, r²SCAN+rVV10 was off by 0.33 eV on average (98% of their mean size), and too low in each. On the same structures the error was 0.26 eV (77%) in HSE06-D3(BJ), 0.21 eV (62%) in rev-vdW-DF2, 0.19 eV (57%) in RPBE. An apparent activation energy of sticking is only a rough measure of the saddle's energy from the gas. RPBE has no dispersion term, so can put a state that dispersion binds, as it does a large adsorbed molecule, far too high. The methods' agreement is therefore also counted without it."], "members": [{"member": "at neighbouring atoms of two dimers in one row (bare Ge and bare Ge)", "note": "Its own record lists a doubt.", "r²SCAN+rVV10": -1.69, "HSE06-D3(BJ)": -1.75, "rev-vdW-DF2": -1.35, "RPBE": -0.97}, {"member": "at neighbouring atoms of two dimers in one row (bare Ge and bare Sn)", "note": "Its own record lists a doubt. Its reaction energy is for the product in which SnH₃ goes to the Sn atom and H to the Ge atom, and its other values are for a path on which SnH₃ goes to the Ge atom and H to the Sn atom.", "r²SCAN+rVV10": -1.44, "HSE06-D3(BJ)": -1.46, "rev-vdW-DF2": -1.17, "RPBE": -0.63}], "agreement": {"margin": 0.03, "all methods but RPBE": {"on_each_member's_sign": {"agree": 2, "disagree": 0}, "on_each_pair's_order": {"agree": 1, "disagree": 0}}, "all methods": {"on_each_member's_sign": {"agree": 2, "disagree": 0}, "on_each_pair's_order": {"agree": 1, "disagree": 0}}, "HSE06-D3(BJ) against r²SCAN+rVV10": {"on_each_member's_sign": {"agree": 2, "disagree": 0}, "on_each_pair's_order": {"agree": 1, "disagree": 0}, "mean_difference": -0.04, "mean_absolute_difference_as_percent_of_the_mean_size": 2.6, "mean_absolute_difference_in_changes_between_members_as_percent_of_their_mean_size": 16.0}, "rev-vdW-DF2 against r²SCAN+rVV10": {"on_each_member's_sign": {"agree": 2, "disagree": 0}, "on_each_pair's_order": {"agree": 1, "disagree": 0}, "mean_difference": 0.305, "mean_absolute_difference_as_percent_of_the_mean_size": 19.5, "mean_absolute_difference_in_changes_between_members_as_percent_of_their_mean_size": 28.0}, "RPBE against r²SCAN+rVV10": {"on_each_member's_sign": {"agree": 2, "disagree": 0}, "on_each_pair's_order": {"agree": 1, "disagree": 0}, "mean_difference": 0.765, "mean_absolute_difference_as_percent_of_the_mean_size": 48.9, "mean_absolute_difference_in_changes_between_members_as_percent_of_their_mean_size": 36.0}}}]}